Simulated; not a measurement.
{"material": "amorphous Ba₀.₆Ga₀.₄O₁.₂ on 4H-SiC", "family": "amorphous insulators on GaN and silicon carbide", "design": {"channel": "4H-SiC", "host": "Ba", "guest": "Ga", "share": 0.4, "nitrogen": 0}, "what": "one periodic stack of amorphous Ba₀.₆Ga₀.₄O₁.₂ and 4H-SiC(0001), with two interfaces", "formula": "Ba27Ga18C120H24O66Si120", "method": "Quenched from the melt with the learned potential PET-MAD, and partly relaxed in r²SCAN with the channel's inner planes held. The barriers use this stack's line-up, HSE06 edges for the channel, and dielectric-dependent PBE0 edges for the vibrating glass. The channel is two mirrored halves, whose backs are capped with hydrogen and face each other across a gap.", "check_against_measurements": {"summary": "Barriers for holes were compared with 18 photoemission values from three groups, mostly of simple oxides on GaN. A change of insulator within one group's values was 0.63 eV off, against 1.03 eV for predicting no change, but among the metal oxides alone it was hardly better than predicting no change. Barriers for electrons failed the same check (1.6 eV off, no better than no change), and oxynitrides, the interface's own dipole and the other properties are unchecked.", "properties": {"barrier for holes": {"bar": "missed, with an error in a change of 0.63 eV, where 0.5 was allowed and predicting no change gives 1.03", "least_change_taken_as_resolved": "0.65 eV"}}, "failed": {"barrier for electrons": "an error in a change of 1.63 eV, against a bar of 0.50 and 1.60 for predicting no change"}}, "known_limit": "Against 12 measured cases on GaN and SiC, ten of this method's conduction edges were within about 0.8 eV, as often high as low. MgO's was about 3 eV too low, and that of an oxide of Al and Ti 1.5 eV too high. So a change in the barrier for electrons between insulators was no better than predicting none.", "caveats": ["By our own rule, a cell is partly crystallised if its cations' strongest Bragg peak is over half a perfect crystal's. Glassy ones have 0.15 to 0.4 of it, and some lie between.", "The hybrid's gaps of these glasses can miss those of real films by about 2 eV either way. Silica's is 9.9 eV against a measured 8.9 (Afanas'ev and Stesmans, 2000), and MgO's barriers on GaN are 2.3 eV for holes and 0.1 for electrons, against a measured 1.2 and 2.8 (Supardan and colleagues, 2019)."], "quench_ps": 13.8, "partly_crystallised": false, "strongest_bragg_peak_of_the_cations": 0.279, "barriers_ev": {"electrons": 0.016, "holes": 1.723}, "r2scan_gap_at_one_k_point_ev": 1.753, "largest_force_left_ev_angstrom": 0.195, "structure_from_learned_potential": {"lattice_angstrom": [[9.228, 5.328, 0.0], [-9.228, 5.328, 0.0], [0.0, 0.0, 50.819]], "sites_fractional": [["Si", 0.0044, 0.5012, 0.5373], ["Si", 0.1673, 0.8343, 0.5397], ["Si", 0.9987, 0.9999, 0.5394], ["Si", 0.1673, 0.3288, 0.5402], ["Si", 0.3357, 0.6704, 0.54], ["Si", 0.3364, 0.1676, 0.5381], ["Si", 0.4966, 0.499, 0.541], ["Si", 0.6629, 0.8353, 0.5398], ["Si", 0.501, 0.0035, 0.5384], ["Si", 0.6685, 0.3374, 0.5394], ["Si", 0.8324, 0.6683, 0.5392], ["Si", 0.8337, 0.1721, 0.5384], ["C", 0.1699, 0.67, 0.5268], ["C", 0.3333, 1.0, 0.5264], ["C", 0.1669, 0.1643, 0.5269], ["C", 0.331, 0.5003, 0.5278], ["C", 0.5002, 0.8356, 0.5268], ["C", 0.5017, 0.3355, 0.527], ["C", 0.6651, 0.6689, 0.528], ["C", 0.832, 0.0011, 0.5273], ["C", 0.667, 0.1705, 0.5266], ["C", 0.8349, 0.5025, 0.5265], ["C", 0.0, 0.8344, 0.5274], ["C", 0.0031, 0.3333, 0.5265], ["Si", 0.1676, 0.6675, 0.4897], ["Si", 0.3331, 0.9998, 0.4895], ["Si", 0.1666, 0.1663, 0.4897], ["Si", 0.3327, 0.4999, 0.4904], ["Si", 0.5, 0.8333, 0.4897], ["Si", 0.5005, 0.334, 0.4899], ["Si", 0.666, 0.667, 0.4903], ["Si", 0.8329, 0.9998, 0.4898], ["Si", 0.6666, 0.1675, 0.4896], ["Si", 0.8332, 0.5003, 0.4895], ["Si", 0.0001, 0.8336, 0.4899], ["Si", 0.001, 0.3332, 0.4895], ["C", 0.1667, 0.5, 0.4774], ["C", 0.3333, 0.8333, 0.4774], ["C", 0.1667, 1.0, 0.4774], ["C", 0.3333, 0.3333, 0.4774], ["C", 0.5, 0.6667, 0.4774], ["C", 0.5, 0.1667, 0.4774], ["C", 0.6667, 0.5, 0.4774], ["C", 0.8333, 0.8333, 0.4774], ["C", 0.6667, 1.0, 0.4774], ["C", 0.8333, 0.3333, 0.4774], ["C", 0.0, 0.6667, 0.4774], ["C", 0.0, 0.1667, 0.4774], ["Si", 0.1667, 0.5, 0.4402], ["Si", 0.3333, 0.8333, 0.4402], ["Si", 0.1667, 1.0, 0.4402], ["Si", 0.3333, 0.3333, 0.4402], ["Si", 0.5, 0.6667, 0.4402], ["Si", 0.5, 0.1667, 0.4402], ["Si", 0.6667, 0.5, 0.4402], ["Si", 0.8333, 0.8333, 0.4402], ["Si", 0.6667, 1.0, 0.4402], ["Si", 0.8333, 0.3333, 0.4402], ["Si", 0.0, 0.6667, 0.4402], ["Si", 0.0, 0.1667, 0.4402], ["C", 0.1667, 0.6667, 0.4277], ["C", 0.3333, 0.0, 0.4277], ["C", 0.1667, 0.1667, 0.4277], ["C", 0.3333, 0.5, 0.4277], ["C", 0.5, 0.8333, 0.4277], ["C", 0.5, 0.3333, 0.4277], ["C", 0.6667, 0.6667, 0.4277], ["C", 0.8333, 0.0, 0.4277], ["C", 0.6667, 0.1667, 0.4277], ["C", 0.8333, 0.5, 0.4277], ["C", 0.0, 0.8333, 0.4277], ["C", 0.0, 0.3333, 0.4277], ["Si", 0.1667, 0.6667, 0.3906], ["Si", 0.3333, 0.0, 0.3906], ["Si", 0.1667, 0.1667, 0.3906], ["Si", 0.3333, 0.5, 0.3906], ["Si", 0.5, 0.8333, 0.3906], ["Si", 0.5, 0.3333, 0.3906], ["Si", 0.6667, 0.6667, 0.3906], ["Si", 0.8333, 0.0, 0.3906], ["Si", 0.6667, 0.1667, 0.3906], ["Si", 0.8333, 0.5, 0.3906], ["Si", 0.0, 0.8333, 0.3906], ["Si", 0.0, 0.3333, 0.3906], ["C", 1.0, 0.5, 0.3783], ["C", 0.1667, 0.8333, 0.3783], ["C", 0.0, 0.0, 0.3783], ["C", 0.1667, 0.3333, 0.3783], ["C", 0.3333, 0.6667, 0.3783], ["C", 0.3333, 0.1667, 0.3783], ["C", 0.5, 0.5, 0.3783], ["C", 0.6667, 0.8333, 0.3783], ["C", 0.5, 1.0, 0.3783], ["C", 0.6667, 0.3333, 0.3783], ["C", 0.8333, 0.6667, 0.3783], ["C", 0.8333, 0.1667, 0.3783], ["Si", 1.0, 0.5, 0.3411], ["Si", 0.1667, 0.8333, 0.3411], ["Si", 0.0, 0.0, 0.3411], ["Si", 0.1667, 0.3333, 0.3411], ["Si", 0.3333, 0.6667, 0.3411], ["Si", 0.3333, 0.1667, 0.3411], ["Si", 0.5, 0.5, 0.3411], ["Si", 0.6667, 0.8333, 0.3411], ["Si", 0.5, 1.0, 0.3411], ["Si", 0.6667, 0.3333, 0.3411], ["Si", 0.8333, 0.6667, 0.3411], ["Si", 0.8333, 0.1667, 0.3411], ["C", 0.1667, 0.6667, 0.3287], ["C", 0.3333, 0.0, 0.3287], ["C", 0.1667, 0.1667, 0.3287], ["C", 0.3333, 0.5, 0.3287], ["C", 0.5, 0.8333, 0.3287], ["C", 0.5, 0.3333, 0.3287], ["C", 0.6667, 0.6667, 0.3287], ["C", 0.8333, 0.0, 0.3287], ["C", 0.6667, 0.1667, 0.3287], ["C", 0.8333, 0.5, 0.3287], ["C", 0.0, 0.8333, 0.3287], ["C", 0.0, 0.3333, 0.3287], ["H", 0.1667, 0.6667, 0.3076], ["H", 0.3333, 0.0, 0.3076], ["H", 0.1667, 0.1667, 0.3076], ["H", 0.3333, 0.5, 0.3076], ["H", 0.5, 0.8333, 0.3076], ["H", 0.5, 0.3333, 0.3076], ["H", 0.6667, 0.6667, 0.3076], ["H", 0.8333, 0.0, 0.3076], ["H", 0.6667, 0.1667, 0.3076], ["H", 0.8333, 0.5, 0.3076], ["H", 0.0, 0.8333, 0.3076], ["H", 0.0, 0.3333, 0.3076], ["Si", 0.9983, 0.5032, 0.9973], ["Si", 0.1671, 0.8326, 0.0085], ["Si", 0.0014, 0.0029, 0.9986], ["Si", 0.1675, 0.332, 0.9993], ["Si", 0.335, 0.6666, 0.9993], ["Si", 0.3327, 0.1641, 0.0008], ["Si", 0.4972, 0.4979, 0.0007], ["Si", 0.6681, 0.8323, 0.9992], ["Si", 0.5002, 0.9979, 0.001], ["Si", 0.6662, 0.3371, 0.9985], ["Si", 0.8343, 0.6656, 0.9989], ["Si", 0.8305, 0.1692, 0.9973], ["C", 0.168, 0.6656, 0.0123], ["C", 0.3346, 0.0001, 0.0133], ["C", 0.1668, 0.1662, 0.0124], ["C", 0.3311, 0.5003, 0.0124], ["C", 0.5009, 0.8316, 0.0125], ["C", 0.4981, 0.3317, 0.0127], ["C", 0.6673, 0.6658, 0.0118], ["C", 0.8337, 0.0013, 0.0111], ["C", 0.665, 0.1678, 0.0117], ["C", 0.8341, 0.5009, 0.0119], ["C", 0.0003, 0.8347, 0.0125], ["C", 0.0003, 0.3352, 0.0105], ["Si", 0.1666, 0.665, 0.0501], ["Si", 0.3346, 0.0012, 0.0508], ["Si", 0.1664, 0.1672, 0.0494], ["Si", 0.3328, 0.5, 0.0494], ["Si", 0.5009, 0.8329, 0.0495], ["Si", 0.5, 0.3334, 0.0495], ["Si", 0.6667, 0.6663, 0.0492], ["Si", 0.8334, 0.0009, 0.0487], ["Si", 0.6672, 0.1673, 0.049], ["Si", 0.833, 0.4994, 0.0489], ["Si", 0.9989, 0.8336, 0.0502], ["Si", 0.9994, 0.3333, 0.0484], ["C", 0.1667, 0.5, 0.0618], ["C", 0.3333, 0.8333, 0.0618], ["C", 0.1667, 1.0, 0.0618], ["C", 0.3333, 0.3333, 0.0618], ["C", 0.5, 0.6667, 0.0618], ["C", 0.5, 0.1667, 0.0618], ["C", 0.6667, 0.5, 0.0618], ["C", 0.8333, 0.8333, 0.0618], ["C", 0.6667, 1.0, 0.0618], ["C", 0.8333, 0.3333, 0.0618], ["C", 0.0, 0.6667, 0.0618], ["C", 0.0, 0.1667, 0.0618], ["Si", 0.1667, 0.5, 0.0991], ["Si", 0.3333, 0.8333, 0.0991], ["Si", 0.1667, 1.0, 0.0991], ["Si", 0.3333, 0.3333, 0.0991], ["Si", 0.5, 0.6667, 0.0991], ["Si", 0.5, 0.1667, 0.0991], ["Si", 0.6667, 0.5, 0.0991], ["Si", 0.8333, 0.8333, 0.0991], ["Si", 0.6667, 1.0, 0.0991], ["Si", 0.8333, 0.3333, 0.0991], ["Si", 0.0, 0.6667, 0.0991], ["Si", 0.0, 0.1667, 0.0991], ["C", 0.1667, 0.6667, 0.1115], ["C", 0.3333, 0.0, 0.1115], ["C", 0.1667, 0.1667, 0.1115], ["C", 0.3333, 0.5, 0.1115], ["C", 0.5, 0.8333, 0.1115], ["C", 0.5, 0.3333, 0.1115], ["C", 0.6667, 0.6667, 0.1115], ["C", 0.8333, 0.0, 0.1115], ["C", 0.6667, 0.1667, 0.1115], ["C", 0.8333, 0.5, 0.1115], ["C", 0.0, 0.8333, 0.1115], ["C", 0.0, 0.3333, 0.1115], ["Si", 0.1667, 0.6667, 0.1486], ["Si", 0.3333, 0.0, 0.1486], ["Si", 0.1667, 0.1667, 0.1486], ["Si", 0.3333, 0.5, 0.1486], ["Si", 0.5, 0.8333, 0.1486], ["Si", 0.5, 0.3333, 0.1486], ["Si", 0.6667, 0.6667, 0.1486], ["Si", 0.8333, 0.0, 0.1486], ["Si", 0.6667, 0.1667, 0.1486], ["Si", 0.8333, 0.5, 0.1486], ["Si", 0.0, 0.8333, 0.1486], ["Si", 0.0, 0.3333, 0.1486], ["C", 1.0, 0.5, 0.1609], ["C", 0.1667, 0.8333, 0.1609], ["C", 0.0, 0.0, 0.1609], ["C", 0.1667, 0.3333, 0.1609], ["C", 0.3333, 0.6667, 0.1609], ["C", 0.3333, 0.1667, 0.1609], ["C", 0.5, 0.5, 0.1609], ["C", 0.6667, 0.8333, 0.1609], ["C", 0.5, 1.0, 0.1609], ["C", 0.6667, 0.3333, 0.1609], ["C", 0.8333, 0.6667, 0.1609], ["C", 0.8333, 0.1667, 0.1609], ["Si", 1.0, 0.5, 0.1982], ["Si", 0.1667, 0.8333, 0.1982], ["Si", 0.0, 0.0, 0.1982], ["Si", 0.1667, 0.3333, 0.1982], ["Si", 0.3333, 0.6667, 0.1982], ["Si", 0.3333, 0.1667, 0.1982], ["Si", 0.5, 0.5, 0.1982], ["Si", 0.6667, 0.8333, 0.1982], ["Si", 0.5, 1.0, 0.1982], ["Si", 0.6667, 0.3333, 0.1982], ["Si", 0.8333, 0.6667, 0.1982], ["Si", 0.8333, 0.1667, 0.1982], ["C", 0.1667, 0.6667, 0.2106], ["C", 0.3333, 0.0, 0.2106], ["C", 0.1667, 0.1667, 0.2106], ["C", 0.3333, 0.5, 0.2106], ["C", 0.5, 0.8333, 0.2106], ["C", 0.5, 0.3333, 0.2106], ["C", 0.6667, 0.6667, 0.2106], ["C", 0.8333, 0.0, 0.2106], ["C", 0.6667, 0.1667, 0.2106], ["C", 0.8333, 0.5, 0.2106], ["C", 0.0, 0.8333, 0.2106], ["C", 0.0, 0.3333, 0.2106], ["H", 0.1667, 0.6667, 0.2316], ["H", 0.3333, 0.0, 0.2316], ["H", 0.1667, 0.1667, 0.2316], ["H", 0.3333, 0.5, 0.2316], ["H", 0.5, 0.8333, 0.2316], ["H", 0.5, 0.3333, 0.2316], ["H", 0.6667, 0.6667, 0.2316], ["H", 0.8333, 0.0, 0.2316], ["H", 0.6667, 0.1667, 0.2316], ["H", 0.8333, 0.5, 0.2316], ["H", 0.0, 0.8333, 0.2316], ["H", 0.0, 0.3333, 0.2316], ["Ga", 0.3407, 0.3127, 0.9528], ["Ga", 0.2877, 0.1232, 0.8313], ["O", 0.6865, 0.351, 0.572], ["O", 0.1712, 0.8412, 0.572], ["Ba", 0.8662, 0.0419, 0.9308], ["O", 0.4878, 0.4905, 0.5721], ["O", 0.8938, 0.8289, 0.6604], ["O", 0.8995, 0.2246, 0.684], ["Ba", 0.1293, 0.4621, 0.9313], ["Ba", 0.5678, 0.5151, 0.6174], ["Ba", 0.3487, 0.3862, 0.8781], ["O", 0.2975, 0.2976, 0.7661], ["Ga", 0.4836, 0.8176, 0.596], ["Ba", 0.2238, 0.6575, 0.7133], ["Ba", 0.7519, 0.9526, 0.6648], ["O", 0.0085, 0.9981, 0.9671], ["O", 0.679, 0.4859, 0.7045], ["O", 0.533, 0.8905, 0.9187], ["Ga", 0.302, 0.4527, 0.7487], ["O", 0.7581, 0.0984, 0.8598], ["O", 0.2325, 0.0482, 0.6145], ["O", 0.6555, 0.8256, 0.9667], ["O", 0.0796, 0.2474, 0.9056], ["O", 0.299, 0.5864, 0.8583], ["Ba", 0.9766, 0.8276, 0.6131], ["O", 0.1965, 0.9746, 0.8532], ["O", 0.511, 0.8269, 0.8136], ["O", 0.8024, 0.8296, 0.8446], ["Ga", 0.7982, 0.706, 0.8718], ["O", 0.4774, 0.9783, 0.9691], ["Ga", 0.4986, 0.8328, 0.952], ["O", 0.7514, 0.2772, 0.8081], ["Ba", 0.7141, 0.3129, 0.8546], ["Ga", 0.858, 0.5117, 0.5844], ["O", 0.3533, 0.8949, 0.7371], ["O", 0.057, 0.0265, 0.7083], ["O", 0.8305, 0.1738, 0.5706], ["O", 0.4803, 0.4864, 0.9689], ["O", 0.1833, 0.3258, 0.9668], ["Ba", 0.3202, 0.838, 0.7862], ["O", 0.605, 0.6055, 0.8823], ["Ga", 0.9656, 0.8404, 0.6932], ["Ba", 0.1864, 0.2842, 0.6711], ["Ba", 0.9772, 0.4376, 0.7813], ["O", 0.6336, 0.3504, 0.6507], ["O", 0.418, 0.9267, 0.6158], ["O", 0.7391, 0.5367, 0.756], ["Ga", 0.2436, 0.216, 0.5951], ["O", 0.9015, 0.8128, 0.9025], ["O", 0.3459, 0.687, 0.5722], ["Ga", 0.6652, 0.613, 0.7305], ["Ga", 0.1675, 0.1422, 0.7865], ["O", 0.4249, 0.3251, 0.9216], ["O", 0.8083, 0.0365, 0.6197], ["Ba", 0.6768, 0.1967, 0.6127], ["O", 0.4964, 0.0063, 0.5707], ["O", 0.4717, 0.8211, 0.6796], ["O", 0.4746, 0.5192, 0.6676], ["Ba", 0.9011, 0.7513, 0.8056], ["Ga", 0.9398, 0.992, 0.7375], ["Ba", 0.662, 0.5926, 0.932], ["Ba", 0.5979, 0.9817, 0.7251], ["O", 0.867, 0.5953, 0.8563], ["O", 0.3809, 0.2088, 0.6854], ["O", 0.9213, 0.4283, 0.7267], ["O", 0.8089, 0.8038, 0.7211], ["O", 0.4826, 0.705, 0.6242], ["Ga", 0.4093, 0.6526, 0.6596], ["Ba", 0.389, 0.56, 0.8153], ["O", 0.8994, 0.5314, 0.6187], ["O", 0.0745, 0.6678, 0.8059], ["O", 0.2091, 0.5503, 0.6604], ["O", 0.8353, 0.6622, 0.5716], ["Ga", 0.7363, 0.3985, 0.7315], ["Ba", 0.9965, 0.0695, 0.8667], ["O", 0.8509, 0.6842, 0.9677], ["O", 0.6006, 0.2174, 0.7401], ["O", 0.0151, 0.5308, 0.9663], ["Ba", 0.5565, 0.822, 0.8701], ["O", 0.9835, 0.9971, 0.5723], ["Ga", 0.3275, 0.9876, 0.5901], ["O", 0.8222, 0.1729, 0.9658], ["Ba", 0.3204, 0.9628, 0.6614], ["O", 0.0066, 0.4998, 0.5693], ["O", 0.1432, 0.1844, 0.8205], ["O", 0.1663, 0.3763, 0.7209], ["Ba", 0.3139, 0.1072, 0.7315], ["O", 0.4573, 0.2902, 0.838], ["Ba", 0.7585, 0.0355, 0.8131], ["Ga", 0.9636, 0.2799, 0.7177], ["O", 0.0103, 0.986, 0.7702], ["O", 0.4869, 0.5871, 0.7364], ["Ba", 0.5568, 0.1674, 0.934], ["O", 0.3305, 0.1503, 0.9685], ["O", 0.0844, 0.7653, 0.6899], ["O", 0.6611, 0.3478, 0.9672], ["O", 0.8752, 0.1221, 0.741], ["Ba", 0.1408, 0.7108, 0.8542], ["Ba", 0.0716, 0.8378, 0.9424], ["Ba", 0.1736, 0.4994, 0.6077], ["O", 0.3375, 0.6737, 0.9667], ["Ba", 0.5566, 0.3082, 0.7881], ["O", 0.3411, 0.1605, 0.5707], ["Ba", 0.9053, 0.4899, 0.6688], ["Ga", 0.5368, 0.3855, 0.677], ["O", 0.295, 0.0723, 0.7951], ["Ga", 0.8344, 0.0208, 0.5858], ["O", 0.1624, 0.3041, 0.5722], ["O", 0.2506, 0.5552, 0.7707], ["O", 0.2828, 0.3373, 0.622], ["O", 0.659, 0.8536, 0.5733]]}, "structure_after_r2scan": {"lattice_angstrom": [[9.228, 5.328, 0.0], [-9.228, 5.328, 0.0], [0.0, 0.0, 50.819]], "sites_fractional": [["Si", 0.0045, 0.5005, 0.5376], ["Si", 0.1667, 0.8332, 0.5396], ["Si", 0.9986, 0.9991, 0.5394], ["Si", 0.1671, 0.328, 0.5403], ["Si", 0.3352, 0.669, 0.5399], ["Si", 0.3364, 0.1667, 0.538], ["Si", 0.4965, 0.4978, 0.5412], ["Si", 0.6632, 0.8347, 0.5398], ["Si", 0.5004, 0.0018, 0.5384], ["Si", 0.6676, 0.3356, 0.5392], ["Si", 0.8323, 0.6676, 0.5392], ["Si", 0.8334, 0.1711, 0.5385], ["C", 0.1693, 0.6689, 0.5269], ["C", 0.3331, 0.9991, 0.5264], ["C", 0.167, 0.1637, 0.527], ["C", 0.3311, 0.4994, 0.5279], ["C", 0.5001, 0.8346, 0.5268], ["C", 0.5013, 0.3346, 0.5269], ["C", 0.6649, 0.6679, 0.5282], ["C", 0.8322, 0.0007, 0.5274], ["C", 0.6665, 0.1689, 0.5267], ["C", 0.8349, 0.5016, 0.5266], ["C", 0.9997, 0.8335, 0.5274], ["C", 0.0027, 0.3328, 0.5267], ["Si", 0.1676, 0.6673, 0.4898], ["Si", 0.3331, 0.9996, 0.4895], ["Si", 0.1666, 0.1661, 0.4898], ["Si", 0.3326, 0.4997, 0.4904], ["Si", 0.5, 0.8331, 0.4897], ["Si", 0.5004, 0.3338, 0.4899], ["Si", 0.666, 0.6669, 0.4904], ["Si", 0.8329, 0.9997, 0.4899], ["Si", 0.6664, 0.1672, 0.4896], ["Si", 0.8332, 0.5002, 0.4896], ["Si", 0.0, 0.8334, 0.4899], ["Si", 0.001, 0.3332, 0.4897], ["C", 0.1667, 0.5, 0.4774], ["C", 0.3333, 0.8333, 0.4774], ["C", 0.1667, 1.0, 0.4774], ["C", 0.3333, 0.3333, 0.4774], ["C", 0.5, 0.6667, 0.4774], ["C", 0.5, 0.1667, 0.4774], ["C", 0.6667, 0.5, 0.4774], ["C", 0.8333, 0.8333, 0.4774], ["C", 0.6667, 1.0, 0.4774], ["C", 0.8333, 0.3333, 0.4774], ["C", 0.0, 0.6667, 0.4774], ["C", 0.0, 0.1667, 0.4774], ["Si", 0.1667, 0.5, 0.4402], ["Si", 0.3333, 0.8333, 0.4402], ["Si", 0.1667, 1.0, 0.4402], ["Si", 0.3333, 0.3333, 0.4402], ["Si", 0.5, 0.6667, 0.4402], ["Si", 0.5, 0.1667, 0.4402], ["Si", 0.6667, 0.5, 0.4402], ["Si", 0.8333, 0.8333, 0.4402], ["Si", 0.6667, 1.0, 0.4402], ["Si", 0.8333, 0.3333, 0.4402], ["Si", 0.0, 0.6667, 0.4402], ["Si", 0.0, 0.1667, 0.4402], ["C", 0.1667, 0.6667, 0.4277], ["C", 0.3333, 0.0, 0.4277], ["C", 0.1667, 0.1667, 0.4277], ["C", 0.3333, 0.5, 0.4277], ["C", 0.5, 0.8333, 0.4277], ["C", 0.5, 0.3333, 0.4277], ["C", 0.6667, 0.6667, 0.4277], ["C", 0.8333, 0.0, 0.4277], ["C", 0.6667, 0.1667, 0.4277], ["C", 0.8333, 0.5, 0.4277], ["C", 0.0, 0.8333, 0.4277], ["C", 0.0, 0.3333, 0.4277], ["Si", 0.1667, 0.6667, 0.3906], ["Si", 0.3333, 0.0, 0.3906], ["Si", 0.1667, 0.1667, 0.3906], ["Si", 0.3333, 0.5, 0.3906], ["Si", 0.5, 0.8333, 0.3906], ["Si", 0.5, 0.3333, 0.3906], ["Si", 0.6667, 0.6667, 0.3906], ["Si", 0.8333, 0.0, 0.3906], ["Si", 0.6667, 0.1667, 0.3906], ["Si", 0.8333, 0.5, 0.3906], ["Si", 0.0, 0.8333, 0.3906], ["Si", 0.0, 0.3333, 0.3906], ["C", 1.0, 0.5, 0.3783], ["C", 0.1667, 0.8333, 0.3783], ["C", 0.0, 0.0, 0.3783], ["C", 0.1667, 0.3333, 0.3783], ["C", 0.3333, 0.6667, 0.3783], ["C", 0.3333, 0.1667, 0.3783], ["C", 0.5, 0.5, 0.3783], ["C", 0.6667, 0.8333, 0.3783], ["C", 0.5, 1.0, 0.3783], ["C", 0.6667, 0.3333, 0.3783], ["C", 0.8333, 0.6667, 0.3783], ["C", 0.8333, 0.1667, 0.3783], ["Si", 1.0, 0.5, 0.3411], ["Si", 0.1667, 0.8333, 0.3411], ["Si", 0.0, 0.0, 0.3411], ["Si", 0.1667, 0.3333, 0.3411], ["Si", 0.3333, 0.6667, 0.3411], ["Si", 0.3333, 0.1667, 0.3411], ["Si", 0.5, 0.5, 0.3411], ["Si", 0.6667, 0.8333, 0.3411], ["Si", 0.5, 1.0, 0.3411], ["Si", 0.6667, 0.3333, 0.3411], ["Si", 0.8333, 0.6667, 0.3411], ["Si", 0.8333, 0.1667, 0.3411], ["C", 0.1667, 0.6667, 0.3287], ["C", 0.3333, 0.0, 0.3287], ["C", 0.1667, 0.1667, 0.3287], ["C", 0.3333, 0.5, 0.3287], ["C", 0.5, 0.8333, 0.3287], ["C", 0.5, 0.3333, 0.3287], ["C", 0.6667, 0.6667, 0.3287], ["C", 0.8333, 0.0, 0.3287], ["C", 0.6667, 0.1667, 0.3287], ["C", 0.8333, 0.5, 0.3287], ["C", 0.0, 0.8333, 0.3287], ["C", 0.0, 0.3333, 0.3287], ["H", 0.1667, 0.6667, 0.3076], ["H", 0.3333, 0.0, 0.3076], ["H", 0.1667, 0.1667, 0.3076], ["H", 0.3333, 0.5, 0.3076], ["H", 0.5, 0.8333, 0.3076], ["H", 0.5, 0.3333, 0.3076], ["H", 0.6667, 0.6667, 0.3076], ["H", 0.8333, 0.0, 0.3076], ["H", 0.6667, 0.1667, 0.3076], ["H", 0.8333, 0.5, 0.3076], ["H", 0.0, 0.8333, 0.3076], ["H", 0.0, 0.3333, 0.3076], ["Si", 0.9972, 0.5034, 0.9979], ["Si", 0.1665, 0.8319, 0.0087], ["Si", 0.0016, 0.0015, 0.9987], ["Si", 0.1668, 0.3309, 0.9995], ["Si", 0.3334, 0.6651, 0.9995], ["Si", 0.3323, 0.1637, 0.001], ["Si", 0.496, 0.4966, 0.0003], ["Si", 0.6667, 0.8314, 0.9994], ["Si", 0.4992, 0.9963, 0.0009], ["Si", 0.6653, 0.3355, 0.9984], ["Si", 0.8325, 0.6647, 0.9995], ["Si", 0.8316, 0.169, 0.9971], ["C", 0.1672, 0.665, 0.0125], ["C", 0.3342, 0.9993, 0.0134], ["C", 0.1663, 0.1655, 0.0125], ["C", 0.3307, 0.4992, 0.0124], ["C", 0.4998, 0.8306, 0.0126], ["C", 0.4982, 0.3315, 0.0127], ["C", 0.6653, 0.6647, 0.0118], ["C", 0.8335, 0.0006, 0.0109], ["C", 0.6649, 0.1666, 0.0114], ["C", 0.8321, 0.4993, 0.0121], ["C", 0.9996, 0.8335, 0.0127], ["C", 0.0001, 0.335, 0.0105], ["Si", 0.1666, 0.6651, 0.0503], ["Si", 0.3343, 0.0009, 0.0508], ["Si", 0.1663, 0.1671, 0.0494], ["Si", 0.3329, 0.4999, 0.0493], ["Si", 0.5006, 0.8326, 0.0495], ["Si", 0.4999, 0.3334, 0.0494], ["Si", 0.6661, 0.6657, 0.0491], ["Si", 0.8334, 0.0008, 0.0485], ["Si", 0.6671, 0.1669, 0.0488], ["Si", 0.8324, 0.4989, 0.049], ["Si", 0.9991, 0.8333, 0.0503], ["Si", 0.9994, 0.3332, 0.0484], ["C", 0.1667, 0.5, 0.0618], ["C", 0.3333, 0.8333, 0.0618], ["C", 0.1667, 1.0, 0.0618], ["C", 0.3333, 0.3333, 0.0618], ["C", 0.5, 0.6667, 0.0618], ["C", 0.5, 0.1667, 0.0618], ["C", 0.6667, 0.5, 0.0618], ["C", 0.8333, 0.8333, 0.0618], ["C", 0.6667, 1.0, 0.0618], ["C", 0.8333, 0.3333, 0.0618], ["C", 0.0, 0.6667, 0.0618], ["C", 0.0, 0.1667, 0.0618], ["Si", 0.1667, 0.5, 0.0991], ["Si", 0.3333, 0.8333, 0.0991], ["Si", 0.1667, 1.0, 0.0991], ["Si", 0.3333, 0.3333, 0.0991], ["Si", 0.5, 0.6667, 0.0991], ["Si", 0.5, 0.1667, 0.0991], ["Si", 0.6667, 0.5, 0.0991], ["Si", 0.8333, 0.8333, 0.0991], ["Si", 0.6667, 1.0, 0.0991], ["Si", 0.8333, 0.3333, 0.0991], ["Si", 0.0, 0.6667, 0.0991], ["Si", 0.0, 0.1667, 0.0991], ["C", 0.1667, 0.6667, 0.1115], ["C", 0.3333, 0.0, 0.1115], ["C", 0.1667, 0.1667, 0.1115], ["C", 0.3333, 0.5, 0.1115], ["C", 0.5, 0.8333, 0.1115], ["C", 0.5, 0.3333, 0.1115], ["C", 0.6667, 0.6667, 0.1115], ["C", 0.8333, 0.0, 0.1115], ["C", 0.6667, 0.1667, 0.1115], ["C", 0.8333, 0.5, 0.1115], ["C", 0.0, 0.8333, 0.1115], ["C", 0.0, 0.3333, 0.1115], ["Si", 0.1667, 0.6667, 0.1486], ["Si", 0.3333, 0.0, 0.1486], ["Si", 0.1667, 0.1667, 0.1486], ["Si", 0.3333, 0.5, 0.1486], ["Si", 0.5, 0.8333, 0.1486], ["Si", 0.5, 0.3333, 0.1486], ["Si", 0.6667, 0.6667, 0.1486], ["Si", 0.8333, 0.0, 0.1486], ["Si", 0.6667, 0.1667, 0.1486], ["Si", 0.8333, 0.5, 0.1486], ["Si", 0.0, 0.8333, 0.1486], ["Si", 0.0, 0.3333, 0.1486], ["C", 1.0, 0.5, 0.1609], ["C", 0.1667, 0.8333, 0.1609], ["C", 0.0, 0.0, 0.1609], ["C", 0.1667, 0.3333, 0.1609], ["C", 0.3333, 0.6667, 0.1609], ["C", 0.3333, 0.1667, 0.1609], ["C", 0.5, 0.5, 0.1609], ["C", 0.6667, 0.8333, 0.1609], ["C", 0.5, 1.0, 0.1609], ["C", 0.6667, 0.3333, 0.1609], ["C", 0.8333, 0.6667, 0.1609], ["C", 0.8333, 0.1667, 0.1609], ["Si", 1.0, 0.5, 0.1982], ["Si", 0.1667, 0.8333, 0.1982], ["Si", 0.0, 0.0, 0.1982], ["Si", 0.1667, 0.3333, 0.1982], ["Si", 0.3333, 0.6667, 0.1982], ["Si", 0.3333, 0.1667, 0.1982], ["Si", 0.5, 0.5, 0.1982], ["Si", 0.6667, 0.8333, 0.1982], ["Si", 0.5, 1.0, 0.1982], ["Si", 0.6667, 0.3333, 0.1982], ["Si", 0.8333, 0.6667, 0.1982], ["Si", 0.8333, 0.1667, 0.1982], ["C", 0.1667, 0.6667, 0.2106], ["C", 0.3333, 0.0, 0.2106], ["C", 0.1667, 0.1667, 0.2106], ["C", 0.3333, 0.5, 0.2106], ["C", 0.5, 0.8333, 0.2106], ["C", 0.5, 0.3333, 0.2106], ["C", 0.6667, 0.6667, 0.2106], ["C", 0.8333, 0.0, 0.2106], ["C", 0.6667, 0.1667, 0.2106], ["C", 0.8333, 0.5, 0.2106], ["C", 0.0, 0.8333, 0.2106], ["C", 0.0, 0.3333, 0.2106], ["H", 0.1667, 0.6667, 0.2316], ["H", 0.3333, 0.0, 0.2316], ["H", 0.1667, 0.1667, 0.2316], ["H", 0.3333, 0.5, 0.2316], ["H", 0.5, 0.8333, 0.2316], ["H", 0.5, 0.3333, 0.2316], ["H", 0.6667, 0.6667, 0.2316], ["H", 0.8333, 0.0, 0.2316], ["H", 0.6667, 0.1667, 0.2316], ["H", 0.8333, 0.5, 0.2316], ["H", 0.0, 0.8333, 0.2316], ["H", 0.0, 0.3333, 0.2316], ["Ga", 0.335, 0.3077, 0.9527], ["Ga", 0.2727, 0.0953, 0.8285], ["O", 0.6839, 0.3476, 0.5718], ["O", 0.1699, 0.8396, 0.572], ["Ba", 0.8594, 0.0239, 0.932], ["O", 0.4864, 0.487, 0.5723], ["O", 0.8577, 0.7966, 0.6583], ["O", 0.9113, 0.2391, 0.6799], ["Ba", 0.1026, 0.4398, 0.9326], ["Ba", 0.5753, 0.5204, 0.6169], ["Ba", 0.3506, 0.3812, 0.8764], ["O", 0.308, 0.2944, 0.7645], ["Ga", 0.4832, 0.8176, 0.5953], ["Ba", 0.2004, 0.6386, 0.7095], ["Ba", 0.7532, 0.9597, 0.6654], ["O", 0.0111, 0.9945, 0.9672], ["O", 0.6663, 0.4658, 0.7032], ["O", 0.5286, 0.8847, 0.9186], ["Ga", 0.2955, 0.4422, 0.7473], ["O", 0.7578, 0.0722, 0.8568], ["O", 0.2315, 0.0475, 0.6146], ["O", 0.6531, 0.8257, 0.967], ["O", 0.07, 0.2369, 0.9036], ["O", 0.3306, 0.6004, 0.8514], ["Ba", 0.9755, 0.8249, 0.6126], ["O", 0.1695, 0.9284, 0.846], ["O", 0.5462, 0.8278, 0.7965], ["O", 0.8063, 0.7889, 0.8466], ["Ga", 0.8008, 0.6799, 0.876], ["O", 0.4756, 0.9744, 0.969], ["Ga", 0.494, 0.8261, 0.9521], ["O", 0.7554, 0.2664, 0.8077], ["Ba", 0.7088, 0.2858, 0.8547], ["Ga", 0.8548, 0.5081, 0.5837], ["O", 0.3235, 0.858, 0.7381], ["O", 0.041, 0.0139, 0.7026], ["O", 0.8297, 0.1719, 0.5708], ["O", 0.4776, 0.4823, 0.9684], ["O", 0.1801, 0.323, 0.967], ["Ba", 0.3096, 0.8148, 0.7869], ["O", 0.6037, 0.5892, 0.8847], ["Ga", 0.9497, 0.8236, 0.6893], ["Ba", 0.1837, 0.2828, 0.6693], ["Ba", 0.9697, 0.4362, 0.7788], ["O", 0.618, 0.3304, 0.6498], ["O", 0.4145, 0.9231, 0.6157], ["O", 0.7179, 0.5078, 0.7545], ["Ga", 0.2461, 0.2173, 0.5947], ["O", 0.8985, 0.8118, 0.9045], ["O", 0.3451, 0.6841, 0.5722], ["Ga", 0.6562, 0.5939, 0.729], ["Ga", 0.1702, 0.1389, 0.783], ["O", 0.4109, 0.3109, 0.9211], ["O", 0.8169, 0.0393, 0.62], ["Ba", 0.6738, 0.1922, 0.6117], ["O", 0.4949, 0.0021, 0.5708], ["O", 0.4756, 0.8136, 0.6813], ["O", 0.4734, 0.5142, 0.6673], ["Ba", 0.951, 0.8018, 0.8067], ["Ga", 0.9321, 0.9806, 0.7326], ["Ba", 0.6666, 0.5592, 0.933], ["Ba", 0.5676, 0.8964, 0.7328], ["O", 0.8668, 0.5479, 0.8737], ["O", 0.3704, 0.2014, 0.6855], ["O", 0.903, 0.4096, 0.7252], ["O", 0.8035, 0.7842, 0.7199], ["O", 0.4871, 0.7088, 0.6241], ["Ga", 0.4146, 0.6521, 0.6592], ["Ba", 0.4281, 0.5702, 0.809], ["O", 0.8879, 0.5238, 0.6183], ["O", 0.0561, 0.646, 0.8076], ["O", 0.2148, 0.5524, 0.6598], ["O", 0.8342, 0.6606, 0.5718], ["Ga", 0.7136, 0.3686, 0.7299], ["Ba", 0.9887, 0.0486, 0.8672], ["O", 0.8474, 0.6837, 0.9683], ["O", 0.5823, 0.1891, 0.7404], ["O", 0.0124, 0.5347, 0.9669], ["Ba", 0.57, 0.808, 0.8716], ["O", 0.9837, 0.9951, 0.5723], ["Ga", 0.3254, 0.9861, 0.5899], ["O", 0.8288, 0.1757, 0.9654], ["Ba", 0.3294, 0.968, 0.6607], ["O", 0.0067, 0.4998, 0.5697], ["O", 0.1196, 0.1442, 0.8174], ["O", 0.1519, 0.3631, 0.7212], ["Ba", 0.3005, 0.0773, 0.7297], ["O", 0.4397, 0.2555, 0.8383], ["Ba", 0.7777, 0.0412, 0.8086], ["Ga", 0.9494, 0.2675, 0.7149], ["O", 0.0178, 0.9916, 0.7645], ["O", 0.4821, 0.583, 0.7354], ["Ba", 0.5489, 0.1596, 0.9343], ["O", 0.3315, 0.1496, 0.9687], ["O", 0.0792, 0.7621, 0.6863], ["O", 0.661, 0.3446, 0.9669], ["O", 0.8501, 0.0961, 0.7344], ["Ba", 0.1262, 0.6713, 0.855], ["Ba", 0.0669, 0.8246, 0.9431], ["Ba", 0.1765, 0.4984, 0.6073], ["O", 0.3328, 0.6694, 0.9668], ["Ba", 0.5523, 0.2849, 0.7869], ["O", 0.3417, 0.1584, 0.5707], ["Ba", 0.8902, 0.4797, 0.6668], ["Ga", 0.5254, 0.3738, 0.6756], ["O", 0.2843, 0.053, 0.792], ["Ga", 0.8364, 0.0205, 0.5858], ["O", 0.1616, 0.3028, 0.5723], ["O", 0.2444, 0.5361, 0.7715], ["O", 0.2868, 0.3384, 0.6216], ["O", 0.6601, 0.8538, 0.5734]]}, "definitions": "The barrier for holes is the channel's valence edge less the insulator's, and that for electrons is the insulator's conduction edge less the channel's. By our own rule, the glass's valence edge passes over one filled level for every 20 anions, which in oxides usually puts it 0.2 to 0.7 eV under the highest, and with nitrogen can put it further. Its conduction edge passes over up to as many empty levels that are spread over fewer than ten atoms.", "run_times": ["r²SCAN and HSE06 on the channel's crystal (8 atoms): 8 s on 16 vCPUs (Intel Xeon).", "melt, quench and vibrations of the glass with PET-MAD, 6 runs (99 atoms): 1,330 to 1,946 s each on 4 vCPUs (AMD EPYC).", "r²SCAN relaxation of the glass in the DFT code, 6 runs (99 atoms): 360 to 731 s each on 16 vCPUs (Intel Xeon).", "levels of the glass in the DFT code, once with HSE06 and twice with dielectric-dependent PBE0, 6 runs (99 atoms): 467 to 1,939 s each on 16 vCPUs (Intel Xeon).", "melt and quench of the insulator on the channel with PET-MAD, 10 runs (279 atoms): 958 to 2,612 s each on 16 vCPUs (AMD EPYC).", "r²SCAN relaxation of the stack in the DFT code, 10 runs (375 atoms): 363 to 871 s each on 16 vCPUs (Intel Xeon)."]}